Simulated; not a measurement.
{"title": "A matched pair for the selective deposition of Ru: Ru(tmm)(CO)₃, with BuCCH as the inhibitor, on Ru(0001) and on SiO₂", "precursor": "Ru(tmm)(CO)₃ [tricarbonyl(trimethylenemethane)ruthenium]", "inhibitor": "BuCCH [1-hexyne]", "co-reactant": "H₂ [hydrogen]", "series": ["Selective deposition: Ru(tmm)(CO)₃ [tricarbonyl(trimethylenemethane)ruthenium], after each inhibitor, on two surfaces. The first is bare Ru(0001), and the second is amorphous SiO₂ with 4.1 OH per nm²"], "method": "Plane-wave PAW DFT, on periodic slabs. Learned potentials quenched any glass and proposed the poses and paths, and r²SCAN+rVV10 refined the lowest, so it gives the structures, bond lengths and charges. The other functionals' energies are single points on those structures, with hybrids only where the slab has a gap. A lower pose or path may exist, and only a few sorts of first reaction were searched. On a layer those were up to three sorts at what is left of the surface, and one attack on the inhibitor.", "known_errors": "Such calculations failed our test of whether they predict a measured selectivity. A kinetic rule, which we fixed beforehand, turned their energies into a call of growth on one surface, on the other, or with no selectivity. It was right for 22 of 50 published cases (44%), where always saying “no selectivity” is right for 25. Of the 25 selective cases it got 6 and had 3 backwards, and it called 9 of the other 25 selective. Where all the functionals agreed it was right for 19 of 38. On 24 further cases it got 11, as does that same guess. This tests the slabs, the energies and that rule together, and says nothing of any one energy's accuracy. The simpler comparisons of rates that are given here weren't tested themselves, and neither they nor the methods' agreement should be read as a forecast of whether or where a film grows. Each surface is one small, ideal patch, which is taken to stay as it is. A rate is that of the most reactive site that was found, however scarce, so a face with few such sites can seem as reactive as one with many. Steps, grain boundaries, dirt, later reactions, the precursor's decomposition in the gas and the growth of nuclei are left out, so a ratio of first steps' rates isn't a film's selectivity. This method's transition states missed our check against measurements: r²SCAN+rVV10 put 18 of 19, mostly of small molecules on silicon and metals, lower against the gas than experiments do, and was off by 0.38 eV on average (76% of their mean size, or 3.7 decades in a rate at 250 °C), and rev-vdW-DF2 by 0.30 eV (59%). A second check judged r²SCAN+rVV10's mean errors by pass marks that we fixed beforehand. Its measurements are mostly of small molecules, and its desorptions mostly of weakly bound ones, near 200 K. The 55 free-energy barriers to desorption from metals were 22% off, mostly too high, which passes, but is no better than guessing one value for all (rev-vdW-DF2 was 30% off, mostly too low, and misses). Without Au and Ag r²SCAN+rVV10's error is 32%, which would miss. The 31 on bare oxides and graphite were 18% off, which passes (rev-vdW-DF2 was 29% off, and misses). The 20 prefactors of desorption were 1.5 decades off, mostly too high, which only just passes, but is no better than guessing one value for all. The 16 free-energy barriers to a first reaction on metals were 26% off, mostly too low, which misses (rev-vdW-DF2 was 26% off, mostly too low, and misses). The 14 free-energy barriers to a layer's decomposition on metals were 51% off, mostly too high, which misses, and is no better than guessing one value for all (rev-vdW-DF2 was 50% off, and misses). The worst was four times too high, in a perfect layer that left its fragments no free site, and 3 more layers gave no value. The 10 chances that a precursor reacts at a collision were 4.2 decades off, too high in 8, which misses, and is no better than guessing one value for all (rev-vdW-DF2 was 4.0 decades off, too high in 8, and misses). About half of those references are our estimates from the dose that saturates a face, whereas the calculation is for its best site. The 12 chances that H₂ or CH₄ reacts at a collision with a metal were 1.6 decades off, too high in 12, which passes (rev-vdW-DF2 was 1.0 decades off, too high in 10, and passes). The 43 full layers' densities were 27% off, which misses. On metals the outcome was right for 42 of 43 molecules that react on heating, and 18 of 27 that leave whole, which misses. Another 5 of its slowest cases hadn't ended. No rate was checked for a precursor of Mo, Ru or Hf, on a native oxide, or for any precursor on a layer. The SiO₂ slab isn't in its lowest form. The values here count from the slab as it was prepared, unless they say otherwise.", "definitions": "Energies are electronic ones, in eV, with no zero-point term. A binding energy, a top and a reaction energy count from the surface and the molecule apart, and are negative where they lie lower. A reaction's top is its highest saddle, or what stands in for one, and its products may lie higher still. Its barrier is that top above the whole molecule's bound state, as it's given. No barrier was searched between that state and the gas or a path's start, so the desorption barrier is taken as the binding's size. A reaction's values are those of the site where its path was followed, and its product may lie lower at another. A table of the fastest reaction's rates takes each method's own fastest at each temperature. But on a layer each reaction's way in from the gas was followed too, and gives the top where it's the harder step. A layer's loss counts from the intact layer, with any co-reactant apart. It's that of one of the better-held molecules, so a weaker one may go sooner, and the last ones later. A method that has no value for it is given r²SCAN+rVV10's in the fates. Those and the uptakes are a freshly dosed layer's, before any co-reactant. A star marks what is bound to the surface, and ·H a molecule or ligand that has taken up a hydrogen.", "rates": {"about": "Rates are by transition-state theory, from each named method's energies on r²SCAN+rVV10's structures, with a value for each temperature. The spread is the range of the methods' logarithms. rev-vdW-DF2 and optB88-vdW are close kin, so their agreement shows little. Gases are ideal, with their translation, rigid rotation, symmetry number and spin. Calculated vibrations are r²SCAN+rVV10's harmonic ones, of the whole molecule and of the surface's light atoms that it engages. A small imaginary one counts as real, and any under 50 cm⁻¹ is raised to that. Estimated vibrations come from a rule of ours, which turns a gas's rigid motions into soft vibrations and is fitted to calculated ones, so their prefactors are only typical ones. On 919 calculated states, most of them outside that fit, it misses the free energy's thermal part by 12% on average (about 13-fold in a rate at 280 °C), and by far more with bulky ligands, so it's shifted to match a like calculated state where there is one. For a bulky precursor that is bonded or reacting on an insulator's layer, that shift instead comes from fits of ours to how tightly its structure is held, made on about 4,000 calculated states. With each face left out in turn, they miss those states' thermal part by 5% on average (about threefold in a rate at 250 °C). They're less sure in the most crowded states, and at a top that is no saddle. On a conductor's layer the same fits are used, and are less sure, since they were made on insulators. They're corrected there by half of their mean miss on the clean face, for that precursor or else for others. Every site is taken to cover 0.2 nm², to match the calculated one, to ignore its neighbours and to trap each molecule that strikes it while it's empty. Desorption follows from that by detailed balance. “At once” marks a constant over kT/h, about 10¹³ s⁻¹, where this theory fails and no spread is given. A reaction's rate is how fast an unreacted site is converted for good, if that were its only reaction. A product can fall back until its by-product leaves, or until a further step uses it up, which is assumed to take a second. Only the time that a site spends unreacted is counted, so a rate can exceed that step's. A layer's group that leaves as a molecule counts as lost only once it's in the gas. An H atom that splits off an arriving molecule on a metal is assumed not to return. The rate includes the wait for a molecule, so it can't exceed the collisions, and methods that all reach that limit may still differ on the barrier. Tunnelling, other conformers and a weakly bound molecule's free gliding are left out, so the spread isn't the whole error. These are single steps on an ideal face, and not rates of growth.", "celsius": [150, 250, 350], "pressures_Pa": {"precursor": 10, "inhibitor": 100, "co-reactant": 100}}, "surfaces": {"Ru(0001)": {"is": "bare Ru(0001)", "work_function_eV": {"r²SCAN+rVV10": 5.15}}, "SiO₂": {"is": "amorphous SiO₂ with 4.1 OH per nm²", "note": "This is one patch of 1.5 nm² of one glass, whose sites differ from each other and from other patches'. It has strained small rings, and hollows about 5 Å deep.", "its_form_here": "These are the values of another form of the surface, 0.02 eV below the prepared one in r²SCAN+rVV10, to which it relaxed once a molecule was taken off.", "slab's_band_edges_from_the_vacuum_eV": {"r²SCAN+rVV10": {"highest_filled": -7.92, "lowest_empty": -1.73}, "HSE06-D3(BJ)": {"highest_filled": -8.86, "lowest_empty": -1.55}}}}, "precursor_on_the_clean_surfaces": {"Ru(0001)": {"cell": "1.01 nm², 64 atoms before the gas, 3×3 k-points and 540 eV", "doubts": ["Some of these results are doubtful; see the notes after them."], "whole_molecule": {"held_by": "10 bonds between its C and the face's Ru, 3 bonds between its Ru and the face's Ru and 1 bond between its O and the face's Ru", "shortest_distances_Å": {"its C to the face's Ru": 2.0, "its Ru to the face's Ru": 2.66, "its O to the face's Ru": 2.19}, "its_most_stretched_bond": "Ru–C, by 61%", "bader_charge_of_the_bound_molecule_e": -1.39, "binding_energy_eV": {"r²SCAN+rVV10": -4.17, "rev-vdW-DF2": -3.54, "optB88-vdW": -3.2, "spread": "0.97 eV (23%)"}, "vibrations": "calculated", "desorption": {"log10_prefactor_per_second_at_250_C": 18.9, "log10_rate_constant_per_second": {"r²SCAN+rVV10": [-32.3, -22.5, -15.8], "rev-vdW-DF2": [-24.7, -16.3, -10.7], "optB88-vdW": [-20.7, -13.1, -8.0], "spread": [11.6, 9.4, 7.8]}}}, "fastest_reaction_by_r²SCAN+rVV10_at_250_C": {"equation": "Ru(tmm)(CO)₃ → C₇H₅O₃Ru* + H*, by C–H scission", "doubts": ["Its top is the highest structure on the lowest way through all that DFT's search calculated, and may be no true saddle.", "Some of these results are doubtful; see the notes after them."], "sort": "scission of one of its C–H bonds", "lengths_at_its_top_Å": {"C–H, parting": 1.57}, "bader_charge_of_the_gas's_atoms_at_its_end_e": -1.74, "reaction_energy_eV": {"r²SCAN+rVV10": -4.55, "rev-vdW-DF2": -3.88, "optB88-vdW": -3.49, "spread": "1.06 eV (23%)"}, "vibrations": "calculated", "log10_prefactor_per_second_at_250_C": 13.1, "notes_on_the_results": {"doubts": ["An approximate top stands in for its transition state, so its rate is rough."]}}, "other_reactions": [{"equation": "Ru(tmm)(CO)₃ → Ru(tmm)(CO)₂* + CO*", "doubts": ["Some of these results are doubtful; see the notes after them."], "r²SCAN+rVV10": {"reaction_energy_eV": -4.26}, "notes_on_the_results": {"doubts": ["At 250 °C its product mostly falls back.", "Its top has no imaginary vibration among the atoms that were moved, so it's very flat, or needs more of the face to move.", "Its reaction energy is that of a lower form of the product, to which no way was calculated."]}}], "notes_on_the_results": {"doubts": ["The bound molecule has a bond far longer than in the gas (Ru–C, by 61%), so it's only loosely called whole. Its binding, and the barriers that count from it, are those of a molecule that has already opened or partly come apart."]}}, "SiO₂": {"whole_molecule": {"held_by": "1 hydrogen bond between its O and the face's H", "shortest_distances_Å": {"its O to the face's H": 2.04}, "bader_charge_of_the_bound_molecule_e": 0.04, "binding_energy_eV": {"r²SCAN+rVV10": -0.86, "rev-vdW-DF2": -0.73, "optB88-vdW": -1.06, "HSE06-D3(BJ)": -0.93, "ωB97M-V": -0.89, "spread": "0.33 eV (38%)"}, "vibrations": "calculated", "desorption": {"log10_prefactor_per_second_at_250_C": 17.6, "log10_rate_constant_per_second": {"r²SCAN+rVV10": [8.8, 10.5, 11.6], "rev-vdW-DF2": [10.3, 11.7, 12.7], "optB88-vdW": [6.3, 8.5, 9.9], "HSE06-D3(BJ)": [7.9, 9.8, 11.0], "ωB97M-V": [8.4, 10.2, 11.4], "spread": [4.0, 3.2, 2.8]}}}, "fastest_reaction_by_r²SCAN+rVV10_at_250_C": {"equation": "O–H* + Ru(tmm)(CO)₃ → O–Ru(CO)₃(tmm·H)*", "doubts": ["Some of these results are doubtful; see the notes after them."], "sort": "addition of the face's O–H to its tmm ligand and its Ru", "lengths_at_its_top_Å": {"O–H, parting": 1.51, "H–C, forming": 1.3, "Ru–O, forming": 3.41}, "bader_charge_of_the_gas's_atoms_at_its_end_e": 0.73, "reaction_energy_eV": {"r²SCAN+rVV10": -1.23, "rev-vdW-DF2": -1.05, "optB88-vdW": -1.39, "HSE06-D3(BJ)": -1.19, "ωB97M-V": -1.33, "spread": "0.34 eV (28%)"}, "vibrations": "calculated", "log10_prefactor_per_second_at_250_C": 12.0, "notes_on_the_results": {"doubts": ["By r²SCAN+rVV10 at 250 °C its product mostly falls back, so its rate rests on the assumed further step, and would be higher if that is quicker.", "Its reaction energy is that of a lower form of the product, to which no way was calculated."]}}, "other_reactions": [{"equation": "Ru(tmm)(CO)₃ → Ru(tmm)(CO)₂* + CO", "doubts": ["Some of these results are doubtful; see the notes after them."], "r²SCAN+rVV10": {"reaction_energy_with_the_by_product_in_the_gas_eV": 0.93}, "notes_on_the_results": {"doubts": ["Its saddle is very loose, or another motion's."]}}]}}, "inhibitor_on_the_clean_surfaces": {"Ru(0001)": {"cell": "1.01 nm², 64 atoms before the gas, 3×3 k-points and 510 eV", "whole_molecule": {"held_by": "6 bonds between its C and the face's Ru", "shortest_distances_Å": {"its C to the face's Ru": 2.13}, "its_most_stretched_bond": "C–C, by 19%", "bader_charge_of_the_bound_molecule_e": -0.67, "binding_energy_eV": {"r²SCAN+rVV10": -3.71, "rev-vdW-DF2": -3.35, "optB88-vdW": -3.19, "spread": "0.52 eV (14%)"}, "vibrations": "calculated", "desorption": {"log10_prefactor_per_second_at_250_C": 19.0, "log10_rate_constant_per_second": {"r²SCAN+rVV10": [-25.0, -16.6, -10.9], "rev-vdW-DF2": [-20.8, -13.1, -8.0], "optB88-vdW": [-18.8, -11.6, -6.7], "spread": [6.2, 5.0, 4.2]}}}, "fastest_reaction_by_r²SCAN+rVV10_at_250_C": {"equation": "BuCCH → C₆H₉* + H*, by C–H scission", "doubts": ["Some of these results are doubtful; see the notes after them."], "sort": "scission of its C–H bond", "lengths_at_its_top_Å": {"C–H, parting": 1.57}, "bader_charge_of_the_gas's_atoms_at_its_end_e": -1.05, "vibrations": "calculated", "log10_prefactor_per_second_at_250_C": 13.3, "notes_on_the_results": {"doubts": ["By r²SCAN+rVV10 at 250 °C its H could return within a second, so its rate holds only if that H is carried off."]}}}, "SiO₂": {"whole_molecule": {"held_by": "no bond or hydrogen bond, going by distances", "shortest_distances_Å": {"its C to the face's H": 2.22}, "bader_charge_of_the_bound_molecule_e": 0.07, "binding_energy_eV": {"r²SCAN+rVV10": -0.96, "rev-vdW-DF2": -0.89, "optB88-vdW": -1.14, "HSE06-D3(BJ)": -1.02, "ωB97M-V": -0.97, "spread": "0.25 eV (26%)"}, "vibrations": "calculated", "desorption": {"log10_prefactor_per_second_at_250_C": 17.2, "log10_rate_constant_per_second": {"r²SCAN+rVV10": [7.2, 9.1, 10.4], "rev-vdW-DF2": [8.0, 9.8, 11.0], "optB88-vdW": [5.0, 7.3, 8.9], "HSE06-D3(BJ)": [6.4, 8.5, 9.9], "ωB97M-V": [7.0, 9.0, 10.3], "spread": [3.0, 2.5, 2.1]}}}, "fastest_reaction_by_r²SCAN+rVV10_at_250_C": {"equation": "O–H* + BuCCH → O–(BuCCH·H)*", "doubts": ["Some of these results are doubtful; see the notes after them."], "sort": "addition of the face's O–H across its C≡C bond", "lengths_at_its_top_Å": {"O–H, parting": 1.58, "H–C, forming": 1.16, "C–O, forming": 2.35}, "bader_charge_of_the_gas's_atoms_at_its_end_e": 0.61, "vibrations": "calculated", "log10_prefactor_per_second_at_250_C": 11.5, "notes_on_the_results": {"doubts": ["Its reaction energy is that of a lower form of the product, to which no way was calculated."]}}, "other_reactions": [{"equation": "BuCCH → C₆H₉* + H*, by C–H scission, opening one of the face's Si–O bonds", "doubts": ["Some of these results are doubtful; see the notes after them."], "notes_on_the_results": {"doubts": ["A stretch of its way has no located saddle, and a higher one may lie there.", "Its reaction energy is that of a lower form of the product, to which no way was calculated."]}}, {"equation": "BuCCH → C₆H₁₀(HO)*, with what it took from the face in brackets", "doubts": ["Some of these results are doubtful; see the notes after them."], "notes_on_the_results": {"doubts": ["Its reaction energy is that of a lower form of the product, to which no way was calculated."]}}]}}, "inhibitor_layers": {"Ru(0001)": {"form": "a layer of C₆H₉ from BuCCH, held by C–Ru bonds (BuCCH → C₆H₉* + ½ H₂)", "molecules_in_the_cell": 10, "molecules_per_nm2": 6.3, "height_Å": 7.8, "bonds_to_the_face": {"C–Ru": {"for_each_molecule": 5.0, "mean_Å": 2.12}}, "share_of_the_face_hidden_from_above": 1.0, "widest_opening_from_above_Å": 0.1, "widest_opening_with_one_missing_Å": 1.7, "energy_of_adding_the_first_eV": {"r²SCAN+rVV10": -3.19, "rev-vdW-DF2": -2.88, "optB88-vdW": -2.74, "spread": "0.45 eV (14%)"}, "loss_by_H₂": {"equation": "C₆H₉* + H₂ → BuCCH + H*", "doubts": ["Some of these results are doubtful; see the notes after them."], "reaction_energy_with_the_by_product_in_the_gas_eV": {"r²SCAN+rVV10": 1.53, "rev-vdW-DF2": 1.33, "optB88-vdW": 1.45, "spread": "0.20 eV (13%)"}, "vibrations": "calculated", "log10_rate_per_molecule_per_second": {"r²SCAN+rVV10": [-11.5, -8.6, -6.5], "rev-vdW-DF2": [-12.2, -9.1, -7.0], "optB88-vdW": [-12.8, -9.6, -7.4], "spread": [1.3, 1.0, 0.9]}, "notes_on_the_results": {"doubts": ["A stretch of its way has no located saddle, and a higher one may lie there.", "The layer is crowded, in that its weakest molecule gains 1.3 eV less than a lone one in r²SCAN+rVV10. Any one molecule's loss can relieve that, so a fast loss may only thin the layer."]}}}, "SiO₂": {"form": "a layer of C₆H₁₁ from BuCCH, held by C–O bonds, in place of some of the face's H (BuCCH + H* → C₆H₁₁*)", "molecules_in_the_cell": 5, "molecules_per_nm2": 3.4, "height_Å": 4.6, "bonds_to_the_face": {"C–O": {"for_each_molecule": 1.0, "mean_Å": 1.38}}, "share_of_the_face_hidden_from_above": 0.9, "widest_opening_from_above_Å": 2.2, "widest_opening_with_one_missing_Å": 3.0, "face's_protons_left_in_the_cell": {"O–H": 1}, "energy_of_adding_the_first_eV": {"r²SCAN+rVV10": -1.94, "rev-vdW-DF2": -1.84, "optB88-vdW": -2.04, "HSE06-D3(BJ)": -2.02, "ωB97M-V": -1.85, "spread": "0.20 eV (10%)"}, "notes_on_the_results": {"doubts": ["By r²SCAN+rVV10 this form wouldn't be taken up in 100 s at 100 Pa and then stay for a second, between 100 and 300 °C, so the layer may not form."]}}}, "precursor_on_a_full_layer": {"Ru(0001)": {"cell": "1.57 nm², with 250 atoms in the slab and its layer, 2×2 k-points and a cutoff of 540 eV", "not_searched": ["No attack on the inhibitor was searched, since none of the usual sorts suits it and this precursor."], "whole_molecule": {"held_by": "no bond or hydrogen bond, going by distances", "shortest_distances_Å": {"its O to an inhibitor's H": 2.69}, "height_of_its_Ru_above_the_undisturbed_layer's_highest_heavy_atom_Å": 3.8, "bader_charge_of_the_bound_molecule_e": -0.01, "binding_energy_eV": {"r²SCAN+rVV10": -0.38, "rev-vdW-DF2": -0.31, "optB88-vdW": -0.5, "spread": "0.19 eV (50%)"}, "vibrations": "estimated", "desorption": {"log10_rate_constant_per_second": {"r²SCAN+rVV10": ["at once", "at once", "at once"], "rev-vdW-DF2": ["at once", "at once", "at once"], "optB88-vdW": ["at once", "at once", "at once"]}}}}, "SiO₂": "It wasn't calculated, since this layer isn't shown to stay at any of these temperatures, by any of the methods."}, "precursor_on_a_layer_with_one_molecule_missing": {"Ru(0001)": {"cell": "1.57 nm², with 235 atoms in the slab and its layer, 2×2 k-points and a cutoff of 540 eV", "not_searched": ["No attack on the inhibitor was searched, since none of the usual sorts suits it and this precursor."], "whole_molecule": {"held_by": "no bond or hydrogen bond, going by distances", "shortest_distances_Å": {"its C to an inhibitor's H": 2.73}, "height_of_its_Ru_above_the_undisturbed_layer's_highest_heavy_atom_Å": 3.1, "bader_charge_of_the_bound_molecule_e": 0.0, "binding_energy_eV": {"r²SCAN+rVV10": -0.44, "rev-vdW-DF2": -0.36, "optB88-vdW": -0.56, "spread": "0.20 eV (45%)"}, "vibrations": "estimated", "desorption": {"log10_rate_constant_per_second": {"r²SCAN+rVV10": ["at once", "at once", "at once"], "rev-vdW-DF2": ["at once", "at once", "at once"], "optB88-vdW": [12.2, "at once", "at once"]}}}, "fastest_reaction_by_r²SCAN+rVV10_at_250_C": {"equation": "Ru(tmm)(CO)₃ → C₇H₅O₃Ru* + H*, by C–H scission", "doubts": ["Some of these results are doubtful; see the notes after them."], "sort": "scission of one of its C–H bonds", "lengths_at_its_top_Å": {"C–H, parting": 1.64}, "reaction_energy_eV": {"r²SCAN+rVV10": 1.73, "rev-vdW-DF2": 2.28, "optB88-vdW": 2.07, "spread": "0.55 eV (32%)"}, "vibrations": "estimated", "log10_prefactor_per_second_at_250_C": 10.9, "notes_on_the_results": {"doubts": ["By r²SCAN+rVV10 at 250 °C its H could return within a second, so its rate holds only if that H is carried off."]}}}, "SiO₂": "It wasn't calculated, since this layer isn't shown to stay at any of these temperatures, by any of the methods."}, "comparison": {"about": "These are calculated steps on ideal slabs, and no forecast of whether or where a film grows, even where the methods agree. A rule that we built on such steps called 22 of 50 published cases of selective deposition rightly (44%), where always saying “no selectivity” gets 25. What follows comes from the same states as the rates above. The precursor's uptake is how often an empty site gains it for at least a second. Where the bound molecule stays that long, every collision is assumed to count, less any that a calculated saddle before that state turns back. Otherwise it's the collisions times the chance of its likeliest reaction that leaves its central atom there. It has a range where a product can fall back or carry that atom off, or where the whole molecule, if it ignored its neighbours, would fill most sites but leaves within a second, as the further step that uses that state up takes a second or no time. Where r²SCAN+rVV10 has a by-product leave within that second, its calculated exit is the further step, and gives no range. By our own criterion the inhibitor stays where a lone molecule takes the layer's form within 100 s at 100 Pa, and then can't return to the gas within a second. A form that loses an H to a metal, or an acidic one to a bare metallic nitride's N or a metal's adsorbed O (whose hop to the metal is assumed), stays instead unless it's over 0.2 eV uphill in free energy, with that H adsorbed or gone as H₂ at 0.1 Pa, and always where we lack the H's energy. The layer is then taken to be complete, unless heat removes one of its molecules, or takes one over the top of a scission on a metal (other than a β hydrogen's), within a second, which may only thin it, and the precursor then has no rate. Nor has it where a form that wouldn't last crosses such a top, or loses one of two fragments other than H, sooner than it returns to the gas. Otherwise, where no form stays the surface is taken to be clean, though a few molecules may still break there, and where only another form does, whose layer wasn't calculated, the precursor has no rate. A layer is full by our own cut-off on what a further molecule gains, and a missing molecule's site is as it was before the inhibitor came. Further bonds, cross-links and reactions of a molecule's leftover ligands are left out, and only a few sorts of loss were searched. A form that has given off a by-product is assumed not to return, though on a hydroxylated oxide it might, by taking a neighbouring OH's proton.", "the_inhibitor's_fate": {"Ru(0001)": {"note": "These leave out its decomposition, which has no calculated rate.", "r²SCAN+rVV10": ["stays unless it decomposes", "stays unless it decomposes", "stays unless it decomposes"], "rev-vdW-DF2": ["stays unless it decomposes", "stays unless it decomposes", "stays unless it decomposes"], "optB88-vdW": ["stays unless it decomposes", "stays unless it decomposes", "stays unless it decomposes"]}, "SiO₂": {"r²SCAN+rVV10": ["reacts too slowly to stay", "reacts too slowly to stay", "reacts too slowly to stay"], "rev-vdW-DF2": ["reacts too slowly to stay", "reacts too slowly to stay", "reacts too slowly to stay"], "optB88-vdW": ["reacts too slowly to stay", "reacts too slowly to stay", "reacts too slowly to stay"], "HSE06-D3(BJ)": ["reacts too slowly to stay", "reacts too slowly to stay", "reacts too slowly to stay"], "ωB97M-V": ["reacts too slowly to stay", "reacts too slowly to stay", "reacts too slowly to stay"]}}, "log10_of_the_precursor's_uptake_on_Ru(0001)_over_that_on_SiO₂": {"without the inhibitor": {"r²SCAN+rVV10": [7.6, 8.0, "7.0 to 9.6"], "rev-vdW-DF2": [8.5, "7.9 to 9.6", "7.5 to 11.0"], "optB88-vdW": [4.5, "4.7 to 6.4", "4.8 to 8.3"], "spread": [4.0, 3.3, 2.7]}}, "at_250_C": {"the inhibitor": "By r²SCAN+rVV10, on Ru(0001) the inhibitor stays unless it decomposes, and on SiO₂ it reacts too slowly to stay. On Ru(0001) no rate is given for the layer's loss by heat. The film's own surface is like Ru(0001), so in this model further doses of the inhibitor would fare on the film as they do there.", "without the inhibitor": "By r²SCAN+rVV10, on Ru(0001) the precursor binds by 4.2 eV and stays, and is assumed to be taken up at every collision, which is an upper limit, as any barrier on its way in is left out. On Ru(0001) its bound state already has a bond far longer than in the gas, and so is partly reacted. On SiO₂ the precursor is taken up by reacting (O–H* + Ru(tmm)(CO)₃ → O–Ru(CO)₃(tmm·H)*), at about 10^-4 s⁻¹. Its calculated uptake is at least tenfold faster on Ru(0001) by all 3 methods."}}, "run_times": {"about": "Measured hours of all the calculations that this pair draws on, most of which other records share. A card is a GPU.", "programs": ["dft", "dft", "PET-MAD-S 1.6.0", "dft-python", "simple-dftd3 1.7"], "r²SCAN+rVV10": {"core_hours": 1951.88}, "rev-vdW-DF2": {"core_hours": 264.21}, "optB88-vdW": {"core_hours": 223.67}, "HSE06-D3(BJ)": {"core_hours": 15.95, "card_hours": 0.08}, "ωB97M-V": {"core_hours": 46.57, "card_hours": 0.18}, "searches, and other runs": {"core_hours": 747.18, "card_hours": 0.28}}}